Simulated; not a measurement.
{"material": "amorphous Ge₃₃As₁₇Te₅₀", "nominal_atomic_percent": {"As": 17.0, "Ge": 33.0, "Te": 50.0}, "how_its_cells_were_made": "A learned potential (a NEP) cooled 6 melts of about 100 atoms (starting temperature 1200 K) at 0.7 K/ps, under 0.3 GPa, and another, PET-MAD, annealed them. VASP, in r²SCAN+rVV10 without spin, then relaxed each glass's atoms and volume at 0 K. The melts were cooled under a load, which was chosen to bring six trial glasses near their measured densities. So fast a quench leaves more disorder than a real glass has, and the composition may really crystallise or unmix.", "cell": "Number 6 of 6. One cell's values scatter about the glass's.", "atoms_in_the_cell": {"As": 18, "Ge": 34, "Te": 52}, "structure": {"method": "A learned potential's quench, last relaxed in r²SCAN+rVV10 by our DFT code.", "cubic_cell_side_angstrom": 14.865, "positions_angstrom": {"As": [[2.02, 6.4, 6.21], [6.81, 6.71, 9.8], [6.81, 2.76, 2.4], [8.09, 10.69, 4.47], [5.32, 4.08, 7.96], [1.01, 6.75, 3.98], [9.55, 4.8, 14.68], [8.44, 7.86, 6.91], [7.62, 4.15, 13.29], [4.39, 12.32, 3.28], [8.49, 5.32, 6.75], [13.86, 9.93, 9.05], [2.79, 5.68, 2.62], [14.33, 7.54, 14.54], [4.29, 9.25, 5.25], [7.59, 4.53, 8.9], [5.8, 2.1, 6.45], [6.01, 3.74, 4.56]], "Ge": [[0.25, 1.43, 4.05], [7.39, 12.83, 5.5], [6.37, 6.65, 2.81], [8.59, 7.37, 0.49], [0.89, 6.35, 9.83], [4.07, 8.42, 11.06], [3.44, 14.07, 13.4], [10.87, 5.06, 7.41], [10.26, 14.25, 11.26], [14.74, 9.64, 0.96], [3.59, 3.73, 4.01], [4.38, 2.51, 9.7], [9.06, 11.29, 2.21], [12.31, 2.12, 1.12], [14.17, 3.05, 7.23], [8.96, 3.98, 2.08], [2.08, 0.88, 0.87], [7.13, 6.38, 12.23], [2.28, 8.94, 3.82], [5.81, 10.32, 3.62], [12.52, 11.07, 12.92], [5.33, 14.16, 8.64], [13.42, 11.8, 10.67], [8.78, 1.24, 9.63], [14.78, 8.46, 10.82], [4.61, 12.24, 10.23], [0.84, 4.23, 11.15], [12.34, 3.44, 10.53], [10.51, 11.36, 8.06], [2.23, 11.61, 10.18], [10.49, 13.78, 14.47], [6.07, 13.74, 2.11], [10.72, 2.47, 13.81], [13.9, 4.06, 1.6]], "Te": [[12.37, 0.03, 12.95], [8.36, 1.86, 6.88], [11.64, 11.86, 5.64], [11.9, 13.42, 9.26], [14.8, 2.21, 9.76], [12.69, 8.31, 12.52], [5.11, 6.78, 5.13], [2.34, 12.95, 0.75], [0.77, 11.01, 4.37], [14.08, 0.25, 2.01], [10.92, 8.5, 6.16], [14.64, 11.95, 14.53], [11.16, 12.87, 1.94], [8.69, 0.76, 14.44], [4.96, 11.99, 12.78], [10.39, 9.29, 1.17], [9.47, 3.38, 11.41], [3.26, 3.47, 11.91], [13.75, 4.39, 12.83], [3.37, 6.72, 9.24], [4.78, 12.95, 5.81], [5.64, 9.94, 9.61], [6.08, 8.87, 1.44], [7.28, 12.1, 0.47], [12.7, 6.45, 1.4], [0.59, 13.41, 10.95], [8.74, 8.29, 12.86], [1.49, 4.34, 0.71], [2.44, 9.06, 1.19], [11.92, 6.08, 5.2], [1.95, 9.7, 12.11], [2.95, 0.63, 8.6], [6.28, 0.88, 10.73], [14.53, 6.23, 7.51], [11.89, 14.59, 5.41], [10.81, 2.6, 3.29], [12.0, 5.99, 9.6], [8.19, 12.78, 7.98], [8.85, 6.21, 3.46], [8.95, 8.15, 9.45], [7.83, 14.82, 3.78], [1.31, 10.45, 8.05], [14.37, 3.92, 4.23], [4.97, 0.6, 0.36], [14.46, 0.26, 6.37], [13.46, 9.8, 3.23], [2.84, 1.15, 3.52], [2.47, 3.81, 6.37], [9.91, 11.83, 12.67], [11.51, 2.57, 7.58], [4.82, 7.14, 13.21], [5.61, 4.75, 1.1]]}}, "density": {"method": "The volume that VASP's r²SCAN+rVV10 gave after the learned potential's quench.", "known_error": "It was about 4% under the measured density in 32 chalcogenide glasses and films.", "g_per_cm3": 5.28}, "thermal_conductivity": {"method": "Calculated by the harmonic theory of Allen and Feldman, in r²SCAN+rVV10 without spin, by our plane-wave PAW DFT code. That relaxed the cell's atoms again at its volume, to 0.003 eV/Å, and found its force constants by perturbation theory, at 300 eV and Γ. They were interpolated to 4×4×4 wavevectors. The long-ranged forces of the Born charges are left out in this cell, where the filled and empty levels at that k-point, which may be a defect's, lie within 0.5 eV, and the levels there are smeared by 0.05 eV. A mode's diffusivity sums its couplings to the others by the heat flux, and we gave that sum's delta function a Gaussian's standard deviation of 0.32 meV, which is four spacings of the lower half of the modes. The modes have Bose–Einstein statistics, and the structure is frozen at every temperature. Anharmonicity, the long free paths of sound waves, any electrons' heat and a film's interfaces are left out.", "known_error": "It usually reads low, and it failed its check on changes. For about 35 chalcogenide glasses and films at room temperature, it gave a median of about 0.75 of the measured value, and 0.6 to 1.15 for eight in ten. Most bulk selenides read about 0.7, as did Ge₂Sb₂Te₅, the best-measured film, while one laboratory's films and two Te-rich glasses mostly read high. It followed the changes among bulk Ge–Ga–Se glasses, but among like tellurides it did worse than assuming none. Other temperatures are unchecked, and many such glasses soften or crystallise below 600 K.", "cautions": ["Some of these results are doubtful; see the notes after them."], "at_300_k_w_per_m_k": 0.142, "along_x_y_and_z_at_300_k_w_per_m_k": [0.146, 0.14, 0.141], "by_temperature_w_per_m_k": {"100 K": 0.132, "150 K": 0.138, "200 K": 0.14, "250 K": 0.142, "300 K": 0.142, "400 K": 0.143, "500 K": 0.143, "600 K": 0.143}, "notes_on_the_results": {"cautions": ["In this cell, some interpolated modes away from Γ are imaginary, and are left out."]}}, "run_times": ["r²SCAN+rVV10 relaxation, perturbation theory and Allen–Feldman sums in our DFT code (104 atoms): 2,960 s on 16 vCPUs (AMD EPYC)."]}